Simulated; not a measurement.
{"formula": "K2Na4Co2O5", "space_group": "P4_2/mnm", "property": "infrared spectrum", "method": {"name": "r²SCAN+U (U = 2.3 eV on Co), from the harmonic vibrations at Γ and the Born charges, with those charges from Berry phases, and with the electronic permittivity in HSE06", "program": "dft", "known_error": "In our tests of r²SCAN on 200 measured infrared and Raman lines of 41 crystals, half of the frequencies were within 1.6% and nine in ten within 7%, soft ones worst, but no intensity was compared with a measurement; none of those tests was on a magnet."}, "notes": ["In our tests HSE06's electronic permittivity was 5% below the measured one in MnO, and 7 to 25% below PBEsol+U's in four oxides.", "By symmetry, the optical modes are 5A1g + 4B1g + 6B2g + 9Eg, seen in Raman spectra alone; 6A2u + 12Eu, seen in infrared spectra alone; and 2A1u + 3A2g + 6B1u + B2u, seen in neither.", "Only a few kinds of bond are examined in naming a mode's motion, so it may also stretch others.", "The magnetic order has less symmetry than the atoms, and the modes are averaged over its domains, so any splitting that it causes is left out.", "The lines are at their harmonic, transverse frequencies, and a negative one is imaginary. Stability away from Γ wasn't calculated. Intensities are areas, averaged over directions and for a mole of the formula as it's written. A relative one has the largest as 100, and is null where symmetry forbids the line. Brackets give the direction of the field that is absorbed. Only the main shares of the kinetic energy are given.", "The remaining notes are on the crystal's structure and ground state.", "In our tests on oxides, the gap in r²SCAN with a U missed measured ones by 0.5 eV on average, and was about as often too wide as too narrow.", "r²SCAN+U can choose the wrong magnetic order, or give one to a crystal that really has none."], "caution": "The crystal's structure or ground state is in some doubt; see the notes after the results.", "values": {"infrared_active_lines": 18, "strongest_line_cm-1": null, "as_calculated_for_the_unstable_structure": {"strongest_line_cm-1": 628, "its_intensity_km_per_mol": 1493, "total_intensity_km_per_mol": 4697, "highest_polar_longitudinal_frequency_cm-1": 735, "lines": [{"frequency_cm-1": -34, "symmetry": "Eg", "relative_intensity": null, "raman_active": true, "kinetic_energy": "K 64%, Co 15%"}, {"frequency_cm-1": -25, "symmetry": "A2u (∥ c)", "relative_intensity": 9, "raman_active": false, "kinetic_energy": "K 67%, Co 18%, O 15%"}, {"frequency_cm-1": 41, "symmetry": "Eg", "relative_intensity": null, "raman_active": true, "kinetic_energy": "O 57%, Na 36%"}, {"frequency_cm-1": 64, "symmetry": "B1u", "relative_intensity": null, "raman_active": false, "kinetic_energy": "K 93%"}, {"frequency_cm-1": 72, "symmetry": "Eu (⊥ c)", "relative_intensity": 0, "raman_active": false, "kinetic_energy": "K 54%, Co 25%, O 17%"}, {"frequency_cm-1": 83, "symmetry": "B1g", "relative_intensity": null, "raman_active": true, "kinetic_energy": "K 66%, Co 23%"}, {"frequency_cm-1": 88, "symmetry": "Eg", "relative_intensity": null, "raman_active": true, "kinetic_energy": "Na 47%, Co 26%, K 17%"}, {"frequency_cm-1": 91, "symmetry": "B1u", "relative_intensity": null, "raman_active": false, "kinetic_energy": "Co 56%, O 39%", "motion": "shifts Co₂O₅ groups"}, {"frequency_cm-1": 98, "symmetry": "A2g", "relative_intensity": null, "raman_active": false, "kinetic_energy": "K 65%, Co 35%"}, {"frequency_cm-1": 106, "symmetry": "Eu (⊥ c)", "relative_intensity": 15, "raman_active": false, "kinetic_energy": "K 38%, O 29%, Na 25%"}, {"frequency_cm-1": 115, "symmetry": "Eu (⊥ c)", "relative_intensity": 3, "raman_active": false, "kinetic_energy": "Na 79%"}, {"frequency_cm-1": 115, "symmetry": "Eg", "relative_intensity": null, "raman_active": true, "kinetic_energy": "Na 43%, Co 27%, O 22%"}, {"frequency_cm-1": 120, "symmetry": "B1g", "relative_intensity": null, "raman_active": true, "kinetic_energy": "Co 44%, O 29%, Na 24%", "motion": "turns Co₂O₅ groups"}, {"frequency_cm-1": 131, "symmetry": "B2g", "relative_intensity": null, "raman_active": true, "kinetic_energy": "K 76%"}, {"frequency_cm-1": 133, "symmetry": "A1g", "relative_intensity": null, "raman_active": true, "kinetic_energy": "K 87%"}, {"frequency_cm-1": 146, "symmetry": "A1u", "relative_intensity": null, "raman_active": false, "kinetic_energy": "O 55%, Na 45%"}, {"frequency_cm-1": 149, "symmetry": "A2u (∥ c)", "relative_intensity": 3, "raman_active": false, "kinetic_energy": "Na 72%, O 27%"}, {"frequency_cm-1": 150, "symmetry": "Eu (⊥ c)", "relative_intensity": 0, "raman_active": false, "kinetic_energy": "Co 44%, K 25%, O 18%"}, {"frequency_cm-1": 168, "symmetry": "A2g", "relative_intensity": null, "raman_active": false, "kinetic_energy": "Co 58%, K 30%", "motion": "turns Co₂O₅ groups"}, {"frequency_cm-1": 176, "symmetry": "B2g", "relative_intensity": null, "raman_active": true, "kinetic_energy": "Na 82%"}, {"frequency_cm-1": 181, "symmetry": "Eu (⊥ c)", "relative_intensity": 20, "raman_active": false, "kinetic_energy": "Co 44%, K 25%, Na 25%"}, {"frequency_cm-1": 184, "symmetry": "A1u", "relative_intensity": null, "raman_active": false, "kinetic_energy": "Na 55%, O 45%"}, {"frequency_cm-1": 191, "symmetry": "B1g", "relative_intensity": null, "raman_active": true, "kinetic_energy": "Na 66%, K 19%"}, {"frequency_cm-1": 192, "symmetry": "Eg", "relative_intensity": null, "raman_active": true, "kinetic_energy": "Na 69%, O 29%"}, {"frequency_cm-1": 194, "symmetry": "B1u", "relative_intensity": null, "raman_active": false, "kinetic_energy": "O 80%", "motion": "bends Co₂O₅ groups"}, {"frequency_cm-1": 197, "symmetry": "Eu (⊥ c)", "relative_intensity": 0, "raman_active": false, "kinetic_energy": "O 67%, K 17%", "motion": "bends Co₂O₅ groups"}, {"frequency_cm-1": 203, "symmetry": "B1u", "relative_intensity": null, "raman_active": false, "kinetic_energy": "Na 60%, O 36%"}, {"frequency_cm-1": 208, "symmetry": "A1g", "relative_intensity": null, "raman_active": true, "kinetic_energy": "O 52%, Co 28%, Na 18%"}, {"frequency_cm-1": 213, "symmetry": "Eg", "relative_intensity": null, "raman_active": true, "kinetic_energy": "Na 58%, O 40%"}, {"frequency_cm-1": 216, "symmetry": "Eu (⊥ c)", "relative_intensity": 3, "raman_active": false, "kinetic_energy": "Na 83%, O 16%"}, {"frequency_cm-1": 220, "symmetry": "A2u (∥ c)", "relative_intensity": 2, "raman_active": false, "kinetic_energy": "Na 45%, O 39%"}, {"frequency_cm-1": 227, "symmetry": "Eg", "relative_intensity": null, "raman_active": true, "kinetic_energy": "Na 69%, O 30%"}, {"frequency_cm-1": 235, "symmetry": "B1g", "relative_intensity": null, "raman_active": true, "kinetic_energy": "O 60%, Co 28%", "motion": "bends Co₂O₅ groups"}, {"frequency_cm-1": 236, "symmetry": "Eu (⊥ c)", "relative_intensity": 9, "raman_active": false, "kinetic_energy": "Na 53%, O 24%"}, {"frequency_cm-1": 241, "symmetry": "A2u (∥ c)", "relative_intensity": 29, "raman_active": false, "kinetic_energy": "O 74%, Co 23%", "motion": "bends Co₂O₅ groups"}, {"frequency_cm-1": 249, "symmetry": "B2u", "relative_intensity": null, "raman_active": false, "kinetic_energy": "O 100%", "motion": "bends Co₂O₅ groups"}, {"frequency_cm-1": 258, "symmetry": "A1g", "relative_intensity": null, "raman_active": true, "kinetic_energy": "Na 41%, O 41%"}, {"frequency_cm-1": 260, "symmetry": "B2g", "relative_intensity": null, "raman_active": true, "kinetic_energy": "Co 61%, O 31%", "motion": "stretches Co–O symmetrically"}, {"frequency_cm-1": 262, "symmetry": "Eu (⊥ c)", "relative_intensity": 16, "raman_active": false, "kinetic_energy": "O 79%", "motion": "bends Co₂O₅ groups"}, {"frequency_cm-1": 274, "symmetry": "B2g", "relative_intensity": null, "raman_active": true, "kinetic_energy": "Na 92%"}, {"frequency_cm-1": 283, "symmetry": "A2g", "relative_intensity": null, "raman_active": false, "kinetic_energy": "O 88%", "motion": "bends Co₂O₅ groups"}, {"frequency_cm-1": 293, "symmetry": "Eu (⊥ c)", "relative_intensity": 14, "raman_active": false, "kinetic_energy": "Na 70%, O 30%"}, {"frequency_cm-1": 300, "symmetry": "Eg", "relative_intensity": null, "raman_active": true, "kinetic_energy": "Na 71%, O 21%"}, {"frequency_cm-1": 307, "symmetry": "A1g", "relative_intensity": null, "raman_active": true, "kinetic_energy": "Co 51%, Na 39%"}, {"frequency_cm-1": 308, "symmetry": "B2g", "relative_intensity": null, "raman_active": true, "kinetic_energy": "O 63%, Co 27%", "motion": "bends Co₂O₅ groups"}, {"frequency_cm-1": 336, "symmetry": "A2u (∥ c)", "relative_intensity": 24, "raman_active": false, "kinetic_energy": "Na 54%, O 44%"}, {"frequency_cm-1": 362, "symmetry": "B1u", "relative_intensity": null, "raman_active": false, "kinetic_energy": "O 66%, Na 33%", "motion": "bends Co₂O₅ groups"}, {"frequency_cm-1": 585, "symmetry": "Eu (⊥ c)", "relative_intensity": 57, "raman_active": false, "kinetic_energy": "O 89%", "motion": "stretches Co–O"}, {"frequency_cm-1": 628, "symmetry": "A2u (∥ c)", "relative_intensity": 100, "raman_active": false, "kinetic_energy": "O 80%, Co 20%", "motion": "stretches Co–O antisymmetrically"}, {"frequency_cm-1": 634, "symmetry": "Eg", "relative_intensity": null, "raman_active": true, "kinetic_energy": "O 77%, Co 22%", "motion": "stretches Co–O antisymmetrically"}, {"frequency_cm-1": 638, "symmetry": "A1g", "relative_intensity": null, "raman_active": true, "kinetic_energy": "O 97%", "motion": "stretches Co–O symmetrically"}, {"frequency_cm-1": 670, "symmetry": "B2g", "relative_intensity": null, "raman_active": true, "kinetic_energy": "O 94%", "motion": "stretches Co–O symmetrically"}, {"frequency_cm-1": 688, "symmetry": "Eu (⊥ c)", "relative_intensity": 8, "raman_active": false, "kinetic_energy": "O 96%", "motion": "stretches Co–O antisymmetrically"}, {"frequency_cm-1": 698, "symmetry": "B1u", "relative_intensity": null, "raman_active": false, "kinetic_energy": "O 77%, Co 23%", "motion": "stretches Co–O antisymmetrically"}]}}, "structure": {"cell": {"a": 6.289, "c": 10.316}, "sites": [["K", "4f", 0.3042, 0.3042, 0], ["Na", "4d", 0, 0.5, 0.25], ["Na", "4e", 0, 0, 0.2207], ["Co", "4g", 0.2139, 0.7861, 0], ["O", "2a", 0, 0, 0], ["O", "8j", 0.2158, 0.2158, 0.3358]], "relaxed_in": "r²SCAN+U (U = 2.3 eV on Co)", "starting_structure": "a measured one from the Crystallography Open Database"}, "ground_state": {"method": "r²SCAN+U", "program": "dft", "energy_above_hull_meV_per_atom": 0, "magnetic_order": "antiferromagnetic"}, "notes_on_the_results": {"notes": ["No line or strength counts as a value, since the structure is unstable.", "The Born charges, as means over directions and each element's atoms, are 1.15 for K, 1.00 for Na, 1.37 for Co and −1.81 for O. A line's dipole needn't follow from the mean Born charges, since their principal values run from −0.65 to 3.14 for Co and from −2.92 to −0.96 for O.", "An imaginary frequency means that in r²SCAN+U the crystal would distort along that vibration. Moving the atoms along the vibration at 34i cm⁻¹ would lower the space group to P2_1/c or C2/m, or further, depending on how its components are combined.", "The remaining notes are on the crystal's structure and ground state.", "The lowest calculated mixture of competing phases rests on the fitted energy of Co, with which that metal's compounds are usually off by 0.1 eV for each of its atoms, and seldom by over 0.3. Alloys and other metal-rich compounds of Co are left out in r²SCAN+U, and one of them might lower the mixture."]}, "run_times": {"this_property": ["r²SCAN+U finite-difference Γ-point phonons with their ground state (26 atoms, 36 k-points, spin-polarised): 16 min on 16 vCPUs (AMD EPYC).", "r²SCAN+U single point with Berry-phase polarisation, 23 runs (26 atoms, 75 k-points, spin-polarised): 31 to 78 s each on 16 vCPUs, summing to 21 min.", "HSE06 single point (26 atoms, 18 k-points, spin-polarised): 4.3 min on 16 vCPUs (AMD EPYC).", "HSE06 DFPT permittivity and Born charges with their ground state (26 atoms, 18 k-points, further k-points of its own for the field's response, spin-polarised): 6.1 min on 32 vCPUs (AMD EPYC).", "Together these used 14 vCPU-hours."]}}